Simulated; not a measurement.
{"material": "AgIn₂", "family": "compounds of solder joints and wire bonds", "design": {"compound": "AgIn2", "pad": "Ag", "solder": "In"}, "formula": "AgIn2", "started_from": "a measured structure of the plain compound (Havinga et al., Journal of the Less Common Metals, 1972; Crystallography Open Database 1509415)", "space_group_of_that_start": "I4/mcm", "method": "r²SCAN, at 0 K, with the cell and atoms relaxed and without spin–orbit coupling", "check_against_measurements": {"summary": "For plain compounds the change of volume passed its check against diffraction, where differences between two missed by 1.6 percentage points (root mean square, 106 crystals), or 2.1 for those of Fe and Co (19). Differences in the heat missed calorimetry's by 11 kJ for each mole of atoms on 44 crystals, and by 9 on 8 of Fe and Co. Young's modulus was compared with measurements on 15, one of them calculated in another structure, while Fe₃Al, tried later, gave no value. The energy above rivals is unchecked.", "properties": {"change of volume": {"bar": "met", "least_change_taken_as_resolved": "2.2 percentage points"}, "heat of reaction": {"bar": "missed, with an error in a change of 11 kJ for each mole of atoms, against a bar of 8 and 27 for predicting no change", "least_change_taken_as_resolved": "11.1 kJ/mol of atoms"}, "Young's modulus": {"bar": "missed, with an error in a ratio of a factor of 1.33, against a bar of 1.22 and 1.58 for predicting no change", "least_change_taken_as_resolved": "34%"}}}, "warnings": "The compound is in the lowest of the ordered structures that were tried, which isn't always the one that is known, and it may form only when hot or under pressure. Most measured compounds of Cu, Ni, Fe and Co give out more heat than is calculated, so a positive heat needn't mean that one doesn't form. The rivals are the elements and a list of binary compounds, calculated in the same way, with no solid solutions or ternary compounds. Phonons aren't tested.", "volume_change_on_forming_from_the_solid_elements_percent": -3.84, "heat_of_formation_kJ_per_mole_of_atoms": -4.21, "energy_above_its_rivals_kJ_per_mole_of_atoms": -1.61, "rivals_lowest_mixture_by_shares_of_the_atoms": {"In": 0.519, "Ag9In4": 0.481}, "largest_move_of_an_atom_on_relaxing_angstrom": 0.01, "largest_strain_of_the_cells_shape_percent": 0.1, "passes_the_test_of_stability": true, "test_of_stability": "On relaxing, no atom moves by over 0.6 Å and the cell's shape strains by at most 12%. The crystal also lies at most 5 kJ for each mole of atoms above its rivals, or, if the compound without additives already lies above its own rivals, at most 5 kJ more than that.", "volume_cubic_angstrom_per_atom": 22.385, "density_g_per_cm3": 8.346, "structure_before_relaxing": {"cell_angstrom": [[-3.4405, 3.4405, 2.81], [3.4405, -3.4405, 2.81], [3.4405, 3.4405, -2.81]], "symbols": ["Ag", "Ag", "In", "In", "In", "In"], "fractional_positions": [[0.25, 0.25, 0.0], [0.75, 0.75, 0.0], [0.6563, 0.1563, 0.8126], [0.3437, 0.8437, 0.1874], [0.1563, 0.3437, 0.5], [0.8437, 0.6563, 0.5]]}, "structure_after_relaxing": {"cell_angstrom": [[-3.45, 3.45, 2.8209], [3.45, -3.45, 2.8209], [3.45, 3.45, -2.8209]], "symbols": ["Ag", "Ag", "In", "In", "In", "In"], "fractional_positions": [[0.25, 0.25, 0.0], [0.75, 0.75, 0.0], [0.65497, 0.15497, 0.80995], [0.34503, 0.84503, 0.19005], [0.15497, 0.34503, 0.5], [0.84503, 0.65497, 0.5]]}, "hill_moduli_GPa": {"young": 51.0, "bulk": 61.4, "shear": 18.7}, "elastic_constants_in_the_relaxed_structures_axes_GPa": [[89.6, 50.9, 45.3, -0.0, -0.0, -0.0], [50.9, 89.6, 45.3, -0.0, -0.0, -0.0], [45.3, 45.3, 90.7, -0.0, -0.0, -0.0], [-0.0, -0.0, -0.0, 16.7, 0.0, -0.0], [-0.0, -0.0, -0.0, 0.0, 16.7, -0.0], [-0.0, -0.0, -0.0, -0.0, -0.0, 18.3]], "elasticity": "Voigt order xx, yy, zz, yz, xz, xy, with engineering shears, from stresses under strains of about 1% with the atoms relaxed. The moduli are Hill's means for random grains.", "run_times": ["r²SCAN relaxation of the cell (6 atoms): 48 s on 4 vCPUs (AMD EPYC).", "r²SCAN relaxation of the cell (6 atoms): 233 s on 16 vCPUs (Intel Xeon).", "r²SCAN relaxation in a strained cell, 6 runs (6 atoms): 67 to 241 s each on 16 vCPUs (AMD EPYC, Intel Xeon).", "r²SCAN bands in the DFT code (6 atoms): 24 s on 16 vCPUs (AMD EPYC)."]}